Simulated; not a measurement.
{"formula": "BiInSn2Te4", "space_group": "I-4m2", "property": "orbital make-up of the electronic states", "method": {"name": "r²SCAN+rVV10, with Löwdin's projections of the states", "program": "our DFT code", "known_error": "In our tests on 61 crystals, our DFT code and VASP agreed within 0.05 eV on a centre and 1 point on a share nine times in ten, but another choice of orbitals often changes a share by 10 to 60% of itself, and typically moves a centre by 0.1 eV, or by 0.3 for an early metal's d and 0.7 for a metal's p."}, "notes": ["Our DFT code projects the states on free atoms' orbitals, made orthogonal by Löwdin's method, and our own script averages over energy, so counts and shares are approximate.", "A shell's centre is the mean energy of the middle 80% of its filled states, over all its element's atoms, and its marks are the means around their 10% and 90% points. Its count includes its share of the bonds, so a formally empty shell has one too.", "Energies are from the Fermi level, and states are counted down to −17 eV. A shell may have gaps between its marks, so its centre is a mean and needn't be a level. Weight in a distant band can pull a mark far out, and the centre too.", "Densities of states are of both spins, and are converged to about 5%, except beside narrow peaks and in dips. Those at the Fermi level are averaged over about 0.1 eV, so beside a steep edge they take in its tail.", "The rest of the states lies in shells that aren't named, such as most elements' outer s, or in no orbital, as between the atoms.", "These states are calculated without spin–orbit coupling, which would split Bi 6p, In 5p, Sn 5p and Te 5p."], "values": {"filled_shells": {"Bi 6s": {"electrons_per_atom": 1.9, "centre_eV": -11.35, "lower_mark_eV": -13.2, "upper_mark_eV": -5.9}, "Bi 6p": {"electrons_per_atom": 2.8, "centre_eV": -3.57, "lower_mark_eV": null, "upper_mark_eV": -0.5}, "In 5s": {"electrons_per_atom": 1.6, "centre_eV": -4.12, "lower_mark_eV": -7.7, "upper_mark_eV": -0.3}, "In 5p": {"electrons_per_atom": 1.5, "centre_eV": null, "lower_mark_eV": null, "upper_mark_eV": -1.3}, "Sn 5s": {"electrons_per_atom": 1.9, "centre_eV": -6.51, "lower_mark_eV": -9.5, "upper_mark_eV": -1.3}, "Sn 5p": {"electrons_per_atom": 2.0, "centre_eV": null, "lower_mark_eV": null, "upper_mark_eV": -1.2}, "Te 5s": {"electrons_per_atom": 1.8, "centre_eV": -11.57, "lower_mark_eV": -12.8, "upper_mark_eV": -7.7}, "Te 5p": {"electrons_per_atom": 4.3, "centre_eV": -3.16, "lower_mark_eV": -6.2, "upper_mark_eV": -1.2}}, "states_at_the_fermi_level_per_eV_per_atom": 0.21, "mean_states_per_eV_per_atom_in_ranges_from_the_fermi_level": {"−1.5 to 0 eV": 0.37, "−0.3 to 0 eV": 0.42, "0 to 0.3 eV": 0.17, "0 to 1.5 eV": 0.41}, "shares_at_the_fermi_level_percent": {"Bi 6p": 29, "Te 5p": 27, "Sn 5p": 17, "In 5s": 12, "Te 5s": 4, "In 5p": 4, "Sn 5s": 4, "Bi 6s": 1, "the rest": 3}, "states_at_the_fermi_level_per_eV_per_atom_of_its_element": {"Bi 6s": 0.009, "Bi 6p": 0.48, "In 5s": 0.2, "In 5p": 0.074, "Sn 5s": 0.032, "Sn 5p": 0.14, "Te 5s": 0.019, "Te 5p": 0.11}}, "structure": {"cell": {"a": 6.342, "c": 12.64}, "sites": [["Bi", "2a", 0, 0, 0], ["In", "2c", 0, 0.5, 0.25], ["Sn", "2b", 0, 0, 0.5], ["Sn", "2d", 0, 0.5, 0.75], ["Te", "4e", 0, 0, 0.2499], ["Te", "4f", 0, 0.5, 0.5009]], "relaxed_in": "r²SCAN+rVV10", "starting_structure": "a calculated one from the Alexandria database"}, "ground_state": {"method": "r²SCAN+rVV10", "program": "our DFT code", "energy_above_hull_meV_per_atom": 48, "magnetic_order": "none"}, "notes_on_the_results": {"notes": ["Part of In 5p lies far down, among the s bands, which pull its lower mark down to −12.1 eV, and can pull its centre too, which comes out at −4.82 eV, so neither is given as a value.", "Part of Sn 5p lies far down, among the s bands, which pull its lower mark down to −10.6 eV, and can pull its centre too, which comes out at −3.95 eV, so neither is given as a value.", "Part of Bi 6p lies far down, among the s bands, which pull its lower mark down to −8.7 eV, so that isn't given as a value.", "Within 1.5 eV of the Fermi level the density of states, per eV and atom and averaged over about 0.1 eV, is highest (0.61) at the upper end of that range. Within 1.5 eV of the Fermi level it is lowest (0.14) at +0.10 eV.", "The remaining notes are on the crystal's structure and ground state.", "Spin–orbit coupling takes the ground state's density of states at the Fermi level from 0.21 to 0.07 per eV per atom."]}, "run_times": {"this_property": ["Our DFT code, r²SCAN+rVV10 single point with density of states (8 atoms, 6×6×6 k-mesh, 12×12×12 k-mesh for the density of states): 34 s on 16 vCPUs (AMD EPYC)."]}}